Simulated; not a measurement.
{"material": "amorphous SiO₂/largely crystalline HfO₂ with an oxide layer of Ce, at 10.9×10¹⁴ cations/cm²", "family": "thinner and thicker dipole layers between amorphous silica and largely crystalline hafnia", "design": {"dopant": "Ce", "codopant": null, "share": 50, "cations": 12}, "added_cations_1e14_per_cm2": {"Ce": 10.88}, "method": "Learned potentials made this structure. NEP89 quenched the two films, and PET-MAD relaxed them, and then, with every mass set to 25 u, melted the middle of the stack at 5000 K, held it at 3200 K for 4.5 ps, cooled it to 1400 K in 9 ps and then to 100 K, and relaxed it. r²SCAN at 500 eV (PAW, Γ point, dipole correction) then relaxed it for up to 12 steps, towards 0.12 eV/Å. Atoms tagged 0 stayed where the potentials put them, and those tagged 2 moved as one body. The undoped stacks' and crystalline oxides' values were calculated beforehand in the DFT code, with the same PAW files. A threshold shift is the vacuum step of a blank, which is the same stack with a layer of HfO₂, less this stack's. The blank's layer has as many cations as this one. What HSE06 adds to the blank is taken from a blank with eight. No cell was tested for whether bonds still join the silica to the hafnia.", "check_against_measurements": "At this dose the method failed its check. With La, Al and Y, mean shifts from the blank were 0.37 V off, where predicting no shift gives 0.29, though the three came out in the measured order. From the stack with no layer, which wasn't the check's zero, they were 0.20 V off. The measured values were interpolated or scaled from other doses, and the other elements and quantities are unchecked at this one. No measured shift was compared for Ce.", "limits": "There is no silicon channel, gate metal or fixed charge, and the layer was put at the interface by hand. The potentials have no explicit long-range electrostatics. PET-MAD's energies favour large dipoles more than r²SCAN's do, so it probably exaggerates differences between layers. The slab's free faces can set its gap. The melt's height is fixed by an assumed volume for each oxide, which the added thickness mostly repeats.", "note": "This is one small glass. Its step scatters from glass to glass by 0.6 to 1.2 V, depending on the layer, so only the mean of many is a prediction. A state's shares are as the DFT code divides it among the atoms, and another division would give other shares.", "zero_of_the_shifts": "The blank only adds HfO₂ to HfO₂, which should shift nothing, yet its vacuum step lies 0.41 ± 0.05 V from that of the stack with no layer, for an unknown cause. So the zero of these shifts is unsure by about that much, and those from the blank were mostly more negative than the measured ones.", "threshold_shift_of_all_cells_V": {"mean": -0.742, "standard_error": 0.063, "cells": 125, "mean_from_the_stack_with_no_layer": -0.341}, "r2SCAN": {"vacuum_step_hafnia_less_silica_eV": -0.001, "slab_gap_eV": 0.433, "highest_filled_state_shares": {"Si": 0.0, "O": 0.95, "Hf": 0.04, "Ce": 0.01}, "lowest_empty_state_shares": {"Si": 0.0, "O": 0.04, "Hf": 0.0, "Ce": 0.96}, "threshold_shift_V": -2.145, "largest_force_left_eV_per_angstrom": 0.117, "dopants": {"Ce": {"effective_coordination_number": 4.15, "oxygen_bond_angstrom": 2.182, "share_of_its_oxygens_on_Si": 0.45, "share_of_its_oxygens_on_Hf": 0.49}}, "Si_O_Si_bridges": 37, "oxygens_on_one_Si": 22, "O_O_bonds": 0}, "structure_from_the_learned_potentials": {"cell_angstrom": [10.5, 10.5, 31.0], "elements": "Si O O Si O O Si O O O O O O O O O O O Si Si O Si O O O O Si Si O O Si O O Si Si O Si O Si Si O O O O Si Si O O O O O O O Si Si O O O Si Si Si O O Si O O O Si O O O Si O Hf Hf O Hf O O O Hf O O Hf O O O O O O Hf Hf Hf O O O O Hf O Hf Hf O O Hf Hf O O Hf O Hf Hf O Hf O Hf O Hf O O O O O Hf O O Hf O O O Hf O O O O O O O O O O O Hf O Hf O Ce Ce Ce O O O O Ce O O O Ce O O O O Ce O Ce O Ce Ce O Ce O O O O O O O O Ce Ce O", "tags": "110110010111001001101111011001000100010100000111100100100011011010001010111222122112212221121211222211121221122221121111221122121121211221221112111111111111111111111111111111111111", "positions_angstrom": [[4.69, 4.124, 13.691], [3.601, 6.849, 9.797], [6.627, 9.704, 5.465], [8.365, 10.052, 13.332], [2.109, 2.445, 16.993], [6.718, 4.893, 7.659], [4.509, 2.993, 8.372], [5.896, 2.903, 9.211], [7.6, 8.615, 7.757], [0.769, 0.719, 14.641], [3.808, 4.278, 15.065], [6.771, 10.324, 9.977], [5.556, 5.339, 5.322], [1.045, 4.351, 5.983], [4.087, 9.549, 9.84], [8.348, 3.036, 8.323], [1.243, 9.675, 5.596], [7.579, 4.714, 10.223], [3.948, 8.412, 13.182], [0.204, 8.68, 6.373], [4.862, 8.033, 11.836], [9.894, 0.721, 15.509], [2.782, 7.277, 13.201], [0.135, 6.755, 9.742], [4.457, 6.346, 7.442], [8.07, 8.578, 12.774], [4.697, 8.062, 10.232], [7.862, 9.688, 6.542], [9.864, 2.401, 6.286], [9.86, 3.487, 10.561], [4.021, 10.445, 8.482], [7.293, 3.114, 5.874], [2.915, 6.08, 5.349], [0.724, 2.888, 9.94], [3.371, 5.82, 8.504], [4.822, 3.277, 6.793], [7.117, 3.914, 8.903], [0.924, 8.878, 10.73], [1.555, 5.878, 6.238], [8.461, 3.79, 11.299], [3.652, 4.265, 8.922], [3.831, 10.454, 5.362], [1.917, 5.953, 7.82], [3.85, 1.557, 8.571], [6.113, 4.17, 6.321], [2.904, 3.104, 11.753], [6.216, 7.791, 9.734], [5.184, 2.58, 13.592], [4.083, 2.263, 11.066], [1.891, 1.73, 6.215], [5.171, 9.845, 7.5], [1.826, 3.856, 10.74], [8.015, 0.734, 7.031], [0.844, 2.901, 6.719], [4.981, 7.876, 15.968], [9.223, 9.119, 5.864], [2.683, 10.059, 7.646], [0.941, 3.118, 8.333], [10.426, 8.359, 9.516], [7.369, 8.949, 9.358], [2.395, 0.167, 6.16], [3.463, 4.413, 12.557], [7.59, 2.446, 11.469], [8.362, 2.306, 6.852], [10.222, 0.369, 17.049], [4.749, 7.971, 5.443], [0.517, 7.113, 5.981], [4.431, 6.442, 5.828], [8.876, 8.701, 9.915], [0.293, 8.938, 7.98], [1.026, 1.378, 10.377], [5.069, 9.499, 5.901], [7.675, 3.781, 18.544], [10.416, 5.748, 18.286], [2.529, 7.57, 17.908], [3.753, 9.187, 23.858], [4.87, 7.439, 24.147], [6.235, 0.436, 25.62], [9.145, 5.485, 16.768], [3.751, 5.693, 23.859], [4.868, 0.438, 24.145], [1.625, 5.417, 19.647], [1.65, 5.821, 17.04], [7.534, 9.182, 25.248], [3.753, 2.19, 23.857], [10.043, 7.396, 22.08], [9.003, 5.685, 23.859], [6.279, 2.182, 23.661], [8.678, 0.432, 25.67], [7.764, 4.04, 22.059], [0.648, 9.979, 18.635], [2.285, 9.186, 25.252], [0.668, 5.779, 21.448], [3.429, 3.94, 25.671], [3.297, 9.87, 12.984], [9.27, 10.047, 19.415], [8.678, 3.93, 25.669], [4.867, 3.941, 24.145], [8.682, 7.434, 25.676], [7.53, 2.181, 25.246], [4.096, 2.075, 21.112], [7.696, 0.034, 21.725], [8.059, 6.371, 14.546], [2.282, 2.188, 25.247], [4.654, 0.217, 18.038], [0.986, 3.938, 25.621], [9.004, 9.182, 23.858], [9.366, 9.282, 21.234], [5.132, 8.117, 14.314], [10.122, 7.434, 24.15], [10.118, 3.933, 24.146], [1.033, 9.177, 23.668], [7.533, 5.683, 25.248], [2.435, 0.706, 21.571], [7.462, 2.068, 21.76], [3.434, 7.44, 25.678], [0.716, 2.022, 21.41], [5.174, 9.768, 19.704], [6.045, 2.178, 20.521], [4.885, 0.346, 22.105], [6.281, 9.18, 23.664], [6.241, 7.434, 25.621], [3.982, 5.686, 20.552], [4.522, 4.02, 21.915], [6.236, 3.937, 25.619], [2.282, 5.689, 25.251], [0.064, 3.938, 22.054], [1.029, 2.182, 23.663], [3.721, 1.77, 19.114], [2.19, 3.35, 18.8], [6.28, 5.684, 23.663], [0.931, 9.096, 20.518], [1.03, 5.682, 23.665], [2.446, 6.791, 21.684], [0.545, 7.886, 18.148], [3.428, 0.44, 25.67], [9.002, 2.181, 23.855], [4.377, 1.21, 16.058], [0.991, 7.433, 25.626], [0.987, 0.438, 25.62], [3.66, 7.377, 19.453], [6.092, 9.288, 21.378], [4.934, 7.668, 21.972], [10.118, 0.432, 24.146], [8.818, 10.129, 14.911], [1.392, 6.432, 11.47], [9.058, 2.1, 18.517], [7.59, 5.896, 21.439], [3.948, 4.515, 18.823], [5.967, 5.752, 19.972], [0.465, 6.045, 13.111], [9.522, 5.865, 20.077], [1.163, 0.161, 12.192], [5.739, 5.259, 13.334], [9.018, 2.116, 15.628], [9.574, 0.208, 12.467], [6.464, 1.583, 15.543], [2.127, 2.148, 12.803], [2.651, 9.656, 18.05], [5.27, 9.228, 16.757], [6.948, 0.394, 13.337], [7.202, 6.67, 12.82], [2.32, 3.193, 20.827], [2.769, 9.019, 21.519], [3.362, 7.524, 16.058], [5.933, 1.223, 11.551], [2.041, 5.717, 14.927], [7.674, 8.06, 21.009], [8.956, 4.454, 15.015], [10.227, 0.399, 22.125], [6.801, 3.696, 15.808], [0.914, 4.026, 14.917], [5.745, 6.583, 16.593], [6.556, 1.149, 17.558], [8.556, 4.626, 12.656], [0.843, 1.439, 19.389], [9.137, 2.225, 20.594], [6.107, 4.819, 17.797], [2.575, 2.122, 15.143], [0.127, 3.701, 18.34]]}, "structure_after_r2SCAN": {"cell_angstrom": [10.5, 10.5, 31.0], "elements": "Si O O Si O O Si O O O O O O O O O O O Si Si O Si O O O O Si Si O O Si O O Si Si O Si O Si Si O O O O Si Si O O O O O O O Si Si O O O Si Si Si O O Si O O O Si O O O Si O Hf Hf O Hf O O O Hf O O Hf O O O O O O Hf Hf Hf O O O O Hf O Hf Hf O O Hf Hf O O Hf O Hf Hf O Hf O Hf O Hf O O O O O Hf O O Hf O O O Hf O O O O O O O O O O O Hf O Hf O Ce Ce Ce O O O O Ce O O O Ce O O O O Ce O Ce O Ce Ce O Ce O O O O O O O O Ce Ce O", "tags": "110110010111001001101111011001000100010100000111100100100011011010001010111222122112212221121211222211121221122221121111221122121121211221221112111111111111111111111111111111111111", "positions_angstrom": [[4.642, 4.058, 13.705], [3.598, 6.845, 9.793], [6.627, 9.704, 5.465], [8.302, 9.987, 13.286], [2.036, 2.41, 16.953], [6.718, 4.893, 7.659], [4.509, 2.993, 8.372], [5.892, 2.908, 9.216], [7.6, 8.615, 7.757], [0.689, 0.641, 14.555], [3.736, 4.163, 15.062], [6.76, 10.314, 9.945], [5.556, 5.339, 5.322], [1.045, 4.351, 5.983], [4.075, 9.542, 9.835], [8.348, 3.036, 8.323], [1.243, 9.675, 5.596], [7.562, 4.707, 10.236], [3.88, 8.333, 13.175], [0.204, 8.68, 6.373], [4.818, 8.028, 11.829], [9.832, 0.631, 15.456], [2.747, 7.169, 13.149], [0.093, 6.723, 9.709], [4.457, 6.346, 7.442], [7.954, 8.542, 12.704], [4.685, 8.061, 10.23], [7.862, 9.688, 6.542], [9.864, 2.401, 6.286], [9.865, 3.54, 10.545], [4.021, 10.445, 8.482], [7.293, 3.114, 5.874], [2.915, 6.08, 5.349], [0.695, 2.869, 9.925], [3.371, 5.82, 8.504], [4.822, 3.277, 6.793], [7.117, 3.914, 8.903], [0.926, 8.816, 10.714], [1.555, 5.878, 6.238], [8.455, 3.762, 11.293], [3.652, 4.265, 8.922], [3.831, 10.454, 5.362], [1.917, 5.953, 7.82], [3.85, 1.557, 8.571], [6.113, 4.17, 6.321], [2.872, 3.046, 11.74], [6.202, 7.787, 9.731], [5.186, 2.531, 13.54], [4.045, 2.202, 11.048], [1.891, 1.73, 6.215], [5.171, 9.845, 7.5], [1.824, 3.802, 10.717], [8.015, 0.734, 7.031], [0.844, 2.901, 6.719], [4.914, 7.794, 15.947], [9.223, 9.119, 5.864], [2.683, 10.059, 7.646], [0.941, 3.118, 8.333], [10.414, 8.332, 9.5], [7.365, 8.935, 9.355], [2.395, 0.167, 6.16], [3.437, 4.334, 12.552], [7.619, 2.396, 11.409], [8.362, 2.306, 6.852], [10.195, 0.313, 16.988], [4.749, 7.971, 5.443], [0.517, 7.113, 5.981], [4.431, 6.442, 5.828], [8.872, 8.687, 9.91], [0.293, 8.938, 7.98], [0.926, 1.348, 10.356], [5.069, 9.499, 5.901], [7.687, 3.738, 18.48], [10.378, 5.716, 18.293], [2.488, 7.521, 17.897], [3.74, 9.143, 23.824], [4.858, 7.395, 24.113], [6.222, 0.392, 25.585], [9.162, 5.509, 16.728], [3.739, 5.648, 23.825], [4.855, 0.394, 24.11], [1.592, 5.398, 19.617], [1.624, 5.758, 17.024], [7.521, 9.137, 25.214], [3.74, 2.146, 23.823], [10.037, 7.364, 22.041], [8.99, 5.641, 23.825], [6.267, 2.138, 23.627], [8.665, 0.388, 25.636], [7.732, 3.984, 22.064], [0.605, 9.939, 18.604], [2.272, 9.142, 25.218], [0.652, 5.744, 21.433], [3.416, 3.896, 25.637], [3.176, 9.776, 13.029], [9.239, 10.045, 19.378], [8.665, 3.886, 25.634], [4.855, 3.897, 24.111], [8.67, 7.39, 25.642], [7.518, 2.137, 25.211], [4.083, 2.046, 21.081], [7.67, -0.015, 21.687], [8.047, 6.332, 14.502], [2.27, 2.144, 25.213], [4.589, 0.135, 18.033], [0.974, 3.894, 25.587], [8.992, 9.137, 23.824], [9.332, 9.245, 21.199], [5.061, 8.066, 14.298], [10.109, 7.389, 24.116], [10.105, 3.889, 24.111], [1.021, 9.133, 23.634], [7.52, 5.638, 25.214], [2.416, 0.686, 21.549], [7.441, 2.025, 21.766], [3.422, 7.396, 25.644], [0.679, 1.99, 21.395], [5.144, 9.717, 19.674], [6.04, 2.149, 20.506], [4.86, 0.298, 22.06], [6.268, 9.136, 23.63], [6.228, 7.39, 25.587], [3.971, 5.693, 20.58], [4.488, 3.991, 21.868], [6.224, 3.892, 25.585], [2.27, 5.645, 25.217], [0.04, 3.907, 22.015], [1.017, 2.138, 23.629], [3.697, 1.724, 19.075], [2.146, 3.295, 18.779], [6.268, 5.64, 23.629], [0.903, 9.064, 20.462], [1.018, 5.638, 23.631], [2.429, 6.771, 21.666], [0.506, 7.831, 18.131], [3.416, 0.396, 25.635], [8.989, 2.137, 23.821], [4.308, 1.146, 16.021], [0.978, 7.389, 25.592], [0.974, 0.394, 25.586], [3.656, 7.312, 19.391], [6.067, 9.234, 21.357], [4.929, 7.572, 21.913], [10.106, 0.388, 24.112], [8.785, 10.009, 14.854], [1.347, 6.371, 11.434], [9.033, 2.057, 18.518], [7.576, 5.846, 21.438], [3.915, 4.469, 18.816], [5.949, 5.694, 19.914], [0.414, 6.045, 13.057], [9.496, 5.818, 20.07], [1.099, 0.118, 12.173], [5.663, 5.228, 13.399], [8.94, 2.011, 15.526], [9.502, 0.134, 12.408], [6.409, 1.52, 15.52], [2.075, 2.081, 12.761], [2.612, 9.603, 18.011], [5.21, 9.149, 16.732], [6.908, 0.363, 13.301], [7.176, 6.58, 12.797], [2.284, 3.152, 20.792], [2.686, 9.012, 21.57], [3.288, 7.459, 16.02], [5.92, 1.212, 11.525], [1.968, 5.648, 14.938], [7.653, 8.02, 20.976], [8.86, 4.364, 15.069], [10.216, 0.348, 22.087], [6.786, 3.629, 15.795], [0.807, 3.987, 14.863], [5.671, 6.498, 16.544], [6.472, 1.089, 17.52], [8.526, 4.551, 12.67], [0.824, 1.401, 19.349], [9.121, 2.18, 20.584], [5.99, 4.747, 17.862], [2.518, 2.007, 15.131], [0.098, 3.67, 18.307]]}, "run_times": ["melt and quench of 2 cells with the learned potential PET-MAD, 64 runs (180 atoms): 2,544 to 5,465 s each on 4 vCPUs (AMD EPYC, Intel Xeon).", "r²SCAN relaxation, 127 runs (180 atoms): 558 to 12,392 s each on 16 vCPUs (AMD EPYC, Intel Xeon).", "HSE06 single point, 4 runs (180 atoms): 775 to 987 s each on 16 vCPUs (AMD EPYC, Intel Xeon)."]}